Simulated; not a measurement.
{"formula": "MgCO3", "space_group": "R-3c", "property": "relaxed structure and ground state", "method": {"name": "revPBE", "program": "dft", "in_general": "The crystal is relaxed with density functional theory in a plane-wave PAW code, using revPBE, a GGA functional, with spin. DFT starts from a learned potential's guess (PET-MAD or PET-OMat) where that lies near the starting structure, and from the starting structure too where the guess goes far. A few collinear magnetic orders are tried wherever a moment survives, and the relaxation keeps the starting symmetry unless such an order lowers it. All this is at 0 K, for perfectly ordered crystals, without zero-point energy, spin–orbit coupling, a Hubbard U or long-range dispersion forces."}, "values": {"volume_Å3_per_atom": 9.98, "density_g_per_cm3": 2.81, "formation_energy_eV_per_atom": -1.893, "band_gap_eV": 5.04, "least_direct_gap_eV": 5.71, "magnetic_order": "none"}, "structure": {"cell": {"a": 4.724, "c": 15.495}, "sites": [["Mg", "6b", 0, 0, 0], ["C", "6a", 0, 0, 0.25], ["O", "18e", 0.2748, 0, 0.25]], "relaxed_in": "revPBE", "starting_structure": "a measured one from the Crystallography Open Database", "before_relaxation": {"space_group": "R-3c", "cell": {"a": 4.635, "c": 15.019}, "sites": [["Mg", "6b", 0, 0, 0], ["C", "6a", 0, 0, 0.25], ["O", "18e", 0.2778, 0, 0.25]]}}, "measured": ["Measured at 297 K: a = 4.635 Å and c = 15.019 Å (Markgraf and Reeder, American Mineralogist 70, 590, 1985; COD 9000971). The relaxed volume is 7.2% larger. In the measured cell, the relaxed fractional coordinates put every atom within 0.02 Å of its measured place."], "notes_on_the_results": {"notes": ["Relaxed MgCO₃: space group R-3c, 10 atoms in the primitive cell, 9.98 Å³ per atom, 2.81 g/cm³", "Neighbours: Mg has 6 O at 2.16 Å [MgO₆ octahedron]. C has 3 O at 1.30 Å. O has 1 C at 1.30 Å and 2 Mg at 2.16 Å. The shortest Mg–Mg distance is 3.76 Å.", "Formation energy: −1.893 eV per atom, from hcp Mg (space group P6_3/mmc), graphite (space group P6_3/mmc) and O₂ molecules.", "Magnetism: no moments survive from a start with parallel spins.", "Band gap (revPBE): 5.04 eV, indirect, from a point near k = (0.31, 0.31, 0) to a point near k = (0, 0, 1.05). The least direct gap is 5.71 eV, at a point near k = (0, 0.01, 0.76). Here k is in the reciprocal axes of the conventional cell."]}, "run_times": {"this_calculation": ["revPBE single point, 2 runs (10 atoms): 4 s (432 k-points) and 8 s (100 k-points, spin-polarised) on 4 vCPUs (Intel Xeon).", "revPBE relaxation (10 atoms, 100 k-points, 8 steps): 11 s on 4 vCPUs (Intel Xeon).", "revPBE single point with band energies, 3 runs (10 atoms, 108 k-points): from 2 s (bands at 11 k-points) to 8 s (bands at 92 k-points) on 4 vCPUs (Intel Xeon), summing to 13 s.", "Together these used 2.4 vCPU-minutes."]}}